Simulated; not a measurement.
{"formula": "BaAu", "space_group": "Fm-3m", "property": "orbital make-up of the electronic states", "method": {"name": "r²SCAN, with Löwdin's projections of the states", "program": "our DFT code", "known_error": "In our tests on 61 crystals, our DFT code and VASP agreed within 0.05 eV on a centre and 1 point on a share nine times in ten, but another choice of orbitals often changes a share by 10 to 60% of itself, and typically moves a centre by 0.1 eV, or by 0.3 for an early metal's d and 0.7 for a metal's p."}, "notes": ["Our DFT code projects the states on free atoms' orbitals, made orthogonal by Löwdin's method, and our own script averages over energy, so counts and shares are approximate.", "A shell's centre is the mean energy of the middle 80% of its filled states, over all its element's atoms, and its marks are the means around their 10% and 90% points. Its count includes its share of the bonds, so a formally empty shell has one too.", "Energies are from the Fermi level, and states are counted down to −12 eV, or −17 for Ba 5p. A shell may have gaps between its marks, so its centre is a mean and needn't be a level. Weight in a distant band can pull a mark far out, and the centre too.", "Densities of states are of both spins, and are converged to about 5%, except beside narrow peaks and in dips. Those at the Fermi level are averaged over about 0.1 eV, so beside a steep edge they take in its tail.", "The empty d shell of Ba is projected on for the shares, and not for the counts.", "The d shell of Ba is wide enough to take in part of the neighbours' states, so its weight at the Fermi level can be too high.", "These states are calculated without spin–orbit coupling, which would split Au 5d and Ba 5p."], "caution": "Some of these results are doubtful; see the notes after them.", "values": {"filled_shells": {"Ba 5p": {"electrons_per_atom": 6.0, "centre_eV": -14.27, "lower_mark_eV": -14.4, "upper_mark_eV": -14.2}, "Au 5d": {"electrons_per_atom": 9.9, "centre_eV": -4.69, "lower_mark_eV": -4.9, "upper_mark_eV": -4.5}}, "states_at_the_fermi_level_per_eV_per_atom": 0.64, "mean_states_per_eV_per_atom_in_ranges_from_the_fermi_level": {"−1.5 to 0 eV": 0.33, "−0.3 to 0 eV": 0.63, "0 to 0.3 eV": 0.66, "0 to 1.5 eV": 1.17}, "shares_at_the_fermi_level_percent": {"Ba 5d": 57, "Au 5d": 2, "the rest": 41}, "states_at_the_fermi_level_per_eV_per_atom_of_its_element": {"Ba 5d": 0.73, "Au 5d": 0.02}}, "structure": {"cell": {"a": 6.653}, "sites": [["Ba", "4a", 0, 0, 0], ["Au", "4b", 0.5, 0.5, 0.5]], "relaxed_in": "r²SCAN", "starting_structure": "a calculated one from the Open Quantum Materials Database"}, "ground_state": {"method": "r²SCAN", "program": "our DFT code", "energy_above_hull_meV_per_atom": 31, "magnetic_order": "none"}, "notes_on_the_results": {"notes": ["Within 1.5 eV of the Fermi level the density of states, per eV and atom and averaged over about 0.1 eV, is highest (2.19) at +0.90 eV. Unaveraged, it is under 0.002, as in a gap or a very light band, from about −3.03 to −1.38 eV.", "The rest of the states lies in shells that aren't named, such as most elements' outer s, or in no orbital, as between the atoms. At the Fermi level it is so large that the named shells are a poor description. Most metals' empty p shells aren't projected on, so their neighbours' counts and shares take in part of that weight.", "The remaining notes are on the crystal's structure and ground state.", "The crystal lies 31 meV per atom above another structure of this formula, a measured one (COD 1510584) in space group Pnma."]}, "run_times": {"this_property": ["Our DFT code, r²SCAN single point with density of states, 2 runs (2 atoms, 9×9×9 k-mesh, 17×17×17 k-mesh for the density of states): 9 s each on 4 vCPUs (Intel Xeon).", "Of these, the runs added for the analysis of the shells (methods run: r²SCAN) used 36 vCPU-seconds.", "Of these, the runs added for the analysis of the Fermi level (methods run: r²SCAN) used 36 vCPU-seconds.", "A calculation may also rest on runs that weren't added for it."]}}